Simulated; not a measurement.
{"formula": "Cd2B2O5", "space_group": "P-1", "property": "point defect", "of": {"defect": "C on O's site", "site": ["O", "2i", 0.2713, 0.705, 0.0645]}, "method": {"name": "HSE06 supercell at one k-point, with the atoms held where r²SCAN left them after a search in PBEsol, and corrected for its size", "program": "VASP 6.6.1, with our DFT code for the band gap and the permittivities, and pydefect 0.10.1 for the correction"}, "notes": ["VASP then ran HSE06 on six of the defect's structures and on the perfect cell, with the atoms held. Those are the states that were stable in r²SCAN or might become so, and the hybrid hasn't tested any other charge. The valence-band top is the perfect cell's highest level, moved by r²SCAN's step from its k-point to the true top, and the gap of 4.4 eV is HSE06's by our DFT code.", "Each charge's spin was chosen at a k-point that splits degenerate levels, and in PBEsol unless another came close there, so a higher one may be the true one. Only the nearest neighbours are listed, so longer bonds may be left out.", "The remaining notes are on the crystal's structure and ground state.", "The gap in r²SCAN is typically 20 to 30% too narrow, by our tests."], "caution": "Some of these results are doubtful; see the notes after them.", "values": {"host_band_gap_eV": 4.36, "stable_charges": [2, 1, 0, -1, -2], "transition_levels": [{"charges": "+2/+1", "above_valence_band_eV": 1.13, "below_conduction_band_eV": 3.23}, {"charges": "+1/0", "above_valence_band_eV": 2.02, "below_conduction_band_eV": 2.34}, {"charges": "0/-1", "above_valence_band_eV": 2.66, "below_conduction_band_eV": 1.7}, {"charges": "-1/-2", "above_valence_band_eV": 4.0, "below_conduction_band_eV": 0.36}]}, "structure": {"cell": {"a": 3.45, "b": 6.372, "c": 9.965, "alpha": 105.72, "beta": 90.78, "gamma": 91.82}, "sites": [["Cd", "2i", 0.2257, 0.3473, 0.0924], ["Cd", "2i", 0.2495, 0.7764, 0.6255], ["B", "2i", 0.3227, 0.8745, 0.1813], ["B", "2i", 0.3284, 0.3274, 0.656], ["O", "2i", 0.2007, 0.0802, 0.1981], ["O", "2i", 0.2569, 0.2922, 0.5177], ["O", "2i", 0.2713, 0.705, 0.0645], ["O", "2i", 0.2737, 0.524, 0.7495], ["O", "2i", 0.4767, 0.1527, 0.6999]], "relaxed_in": "r²SCAN", "starting_structure": "a measured one from the Crystallography Open Database"}, "ground_state": {"method": "r²SCAN", "program": "our DFT code", "energy_above_hull_meV_per_atom": 0, "magnetic_order": "none"}, "notes_on_the_results": {"notes": ["Charges from +2 to −2 were calculated, in a supercell of 90 atoms whose images lie 9.5 Å apart. There, at one mean-value k-point, away from Γ, VASP relaxed 18 defect structures with PBEsol, and then, with r²SCAN, the best at each charge that the defect held. A relaxation stops, often at its first step in the second functional, once it is predicted to gain under 4 meV more in the first or 8 meV in the second, and that gain is counted. One that runs out of steps may have up to 50 meV left. The size correction (after Kumagai and Oba) uses a static permittivity of 7.3 to 11.0 by axis. Of three sites it is on the one that is lowest at a charge of −2, by 0.22 and 0.40 eV in PBEsol. Its other charges were started only there, and on another site its levels may differ. Of the five sites that O has, only three were calculated.", "As the Fermi level rises through the gap, the defect's charge goes from +2 to +1, then 0, then −1, then −2. (+2/+1) lies 1.13 eV above the valence-band top and 3.23 eV below the conduction-band bottom. (+1/0) lies 2.02 eV above the valence-band top and 2.34 eV below the conduction-band bottom. (0/−1) lies 2.66 eV above the valence-band top and 1.70 eV below the conduction-band bottom. (−1/−2) lies 4.00 eV above the valence-band top and 0.36 eV below the conduction-band bottom.", "Counting from the valence-band top, the study from r²SCAN's energies, in the same gap, has (+2/+1) at 1.15 eV; (+1/0) at 1.83 eV; (0/−1) at 2.69 eV; (−1/−2) at 4.07 eV.", "At a charge of −2, it has 1 B at 1.47 Å and 3 Cd at 2.11 to 2.19 Å, where O had 1 B at 1.36 Å and 2 Cd at 2.26 to 2.32 Å. At a charge of −1, with one unpaired electron and 57% of the atoms' spin on one C, it has 1 B at 1.48 Å and 2 Cd at 2.19 Å, where O had 1 B at 1.36 Å and 2 Cd at 2.26 to 2.32 Å. At a charge of 0, with two unpaired electrons and 61% of the atoms' spin on one C, it has 1 B at 1.53 Å and 2 Cd at 2.22 to 2.35 Å, where O had 1 B at 1.36 Å and 2 Cd at 2.26 to 2.32 Å. At a charge of +1, with one unpaired electron and 76% of the atoms' spin on one C and one O, it has 1 B at 1.46 Å, 1 O at 1.55 Å and 1 Cd at 2.21 Å, where O had 1 B at 1.36 Å and 1 Cd at 2.26 Å, and lies 0.5 Å off the site. At a charge of +2, it has 1 O at 1.38 Å and 1 B at 1.49 Å, where O had 1 B at 1.36 Å, and lies 0.5 Å off the site, and one O atom has moved 0.8 Å towards the defect's site.", "At a charge of +2, HSE06 leaves a force of 1.1 eV/Å, net of any in the perfect cell, on an atom, so that state might gain up to some tenths of an eV by relaxing.", "HSE06 often makes so wide a gap too narrow, by a few tenths of an eV or, in the widest, by over 2 eV, so levels may lie further from one edge or both than is given, and one just inside the true gap may be missed."], "on_the_method": {"known_error": "Only two deep acceptors' levels were checked, which were 0.06 and 0.13 eV deeper than measured."}}, "run_times": {"this_property": ["Our DFT code, r²SCAN single point (18 atoms, 48 k-points): 14 s on 4 vCPUs (Intel Xeon 6975P-C).", "Our DFT code, HSE06 single point with band energies (18 atoms, 30 k-points, bands at 1 k-point): 91 s on 16 vCPUs (Intel Xeon).", "Our DFT code, r²SCAN single point with band energies (18 atoms, 96 k-points, bands at 4 k-points): 32 s on 4 vCPUs (Intel Xeon 6975P-C).", "Our DFT code, r²SCAN DFPT Γ-point phonons, permittivity and Born charges with their ground state (18 atoms, 48 k-points, further k-points of its own for the field's response): 6 s on one H100 GPU.", "pydefect, finite-size charge corrections, 30 runs: 1 to 3 s each on 4 vCPUs, summing to 65 s.", "Its runs, timed or not, include those on the perfect crystal, and the semilocal search for the defect's structures."]}}